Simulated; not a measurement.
{"property": "core-level binding energies and their shifts (XPS)", "surface": "bare Pt(111)", "species": "What this step leaves on the surface.", "step": "Dissociative adsorption, on bare Pt(111): MoF₆ dissociates at its bond to F", "equation": "MoF₆ → MoF₅* + F*", "notation": "A star marks what is bound to the surface.", "molecules": ["MoF₆, molybdenum hexafluoride"], "structure_from": "r²SCAN+rVV10 in our DFT code relaxed it, after a search with a learned potential. In that functional the step's energy is +0.14 eV, where a negative one is downhill. That doesn't show that the step occurs, and the product may have lower forms.", "series": ["Core levels after a step on several surfaces: MoF₆ dissociates at its bond to F, changing the surface", "Core levels after a step on bare Pt(111): MF₆ dissociates at its bond to F, changing the central atom M", "Core levels after a step on bare Pt(111): MoL₆ dissociates at its bond to L, changing the ligand L"], "slab": "The slab was cut from the bulk crystal, with 4 atomic layers. The lowest 2 are held at the bulk's places. Here its cell has 64 Pt, Mo and 6 F in all, on 1.07 nm², which makes 0.94 of the added species per nm².", "definition": "A binding energy is the energy that takes one electron out of that atom's core shell, with the other electrons relaxed and the nuclei held, as in the main line of an X-ray photoelectron spectrum (XPS). It counts from the Fermi level. For a shift from a gas, the clean face's work function is added. A shift is this line less the other, so that a positive one is a higher binding energy. Its initial-state part is the change in the depth of the shell's Kohn–Sham level without a hole, and its final-state part is the rest, which is negative where the hole is better screened. Satellites, multiplets and vibrations are left out.", "method": "Plane-wave PAW DFT in VASP 6.6.1, in r²SCAN, RPBE and PBEsol, all on that one structure, with a cutoff of 450 eV, real-space projectors, Gaussian smearing of 0.15 eV, a Γ-centred 3×3 mesh, and the Coulomb kernel cut off across the vacuum. The PAW files are Pt, Mo_sv and F. Each energy is the difference of two self-consistent total energies, with and without the hole (ΔSCF). The hole is spherical and has no spin, and the rest of the core is frozen. The runs have no spin. The electron goes to the Fermi level. Our own classical correction, for a charge and its mirror image with the calculated dipole, takes out the repulsion of the hole's periodic images. Charges are Bader's, from critic2, and count the hole's own. They're only a rough guide to a shift, since a hole makes its atom's basin swell, and the border between two atoms of one element moves easily. So a species' gain of Bader electrons overstates what the hole draws from the slab, most of all where its atom is bonded to the surface. A bond here is a distance within about 0.4 Å of the sum of two covalent radii.", "scale": "The calculation gives only differences, so each functional is made to match one measured line of each element, which no shift depends on: Mo 3d5/2 at 227.9 eV from the Fermi level in molybdenum (as given by the X-Ray Data Booklet); F 1s at 694.31 eV in HF gas (as given by Beach, 1985); Pt 4f7/2 at 71.07 eV from the Fermi level in platinum (as given by NIST Technical Note 1289).", "known_errors": "Our lab check was on faces of metals, clean and with atoms or small molecules. r²SCAN missed 19 measured shifts of the substrate's own top atoms by 0.07 eV on average, or 20% of their mean size (RPBE by 0.06 eV and PBEsol by 0.06 eV), and by 0.1 at most, and had the right sign in 15 of the 15 of 0.2 eV or more. It missed 34 binding energies by 0.20 eV on average, or 0.05% (RPBE by 0.26 eV and PBEsol by 0.27 eV), and by 0.7 at most. In a change of those from one species or surface to another it missed by 0.29 eV, or 23% of the changes' mean size. That met our own marks. It had no case like this one, with such a species on this sort of substrate, so these values' errors may be larger. A transition metal's own line in a compound is less sure: r²SCAN missed 6 measured shifts of Ti, Cr, Fe and Co between gases by 0.45 eV on average, or 18% (HSE06 by 0.30 eV). The scale of Mo is set in a metallic crystal, and carries over to other materials less well. On such scales r²SCAN's binding energies of gases were off from measurements by -0.1 to +0.1 eV for Sn, -1.2 to -0.3 eV for Ti, -1.1 to -0.3 eV for Cr, +0.3 to +0.4 eV for Fe and +0.2 to +0.9 eV for Co (at most 0.3%), and no other element was tested. A distance between such a line and another element's has that error too, and shifts between like compounds should be surer. On the molecules by which we chose the PAW files, r²SCAN's shifts differed on average from those of all-electron PySCF, whose whole core relaxes, by 0.17 eV for Mo (3%; 4 molecules; 0.04 eV in the final-state part alone), 0.03 eV for F (3%; 8 molecules; 0.01 eV in the final-state part alone) and 0.03 eV for Pt (2%; 3 molecules; 0.05 eV in the final-state part alone). In tests on Al, Cu or Ru, a line moved by 0.02 eV on average and 0.07 at most with the holes twice as far apart, at the same coverage (6 holes, in PBEsol); by 0.01 eV on average and 0.02 at most with a finer k-mesh (6 holes, in PBEsol); by 0.04 eV on average and 0.14 at most with a cutoff of 600 eV and exact projectors (6 holes, in r²SCAN). At the top of a tall species the holes' distance moved one by 0.11 eV. No thicker slab of a metal was tested. No shift of a surface species from a free molecule was checked against measurements, and such a one also has the error of the face's vacuum level. The lines are for this coverage, and include the field of the species in the other cells. In three PBEsol tests outside metals, a quarter of the coverage moved a line by 0.14 to 0.37 eV, or 14 to 27% of the species' change to the vacuum level. A line also depends on its structure: bonds 0.02 Å shorter moved one molecule's Hf 4f by 0.22 eV.", "doubts_on_the_structure": ["The program warned of the electronic state or energy of the path's end (unconfirmed nonmagnetic state)."], "substrate": {"about": "Its own lines are of a hole in a supercell of 64 atoms of the bulk crystal, at the slab's calculated lattice. The scales' crystals have lattices of their own, so even a pure metal's line can differ a little from the one that sets its scale.", "binding_energy_eV": {"Pt 4f7/2": {"r²SCAN": 71.06, "RPBE": 71.06, "PBEsol": 71.06}}, "clean_face's_work_function_eV": {"r²SCAN": 5.79, "RPBE": 5.53, "PBEsol": 5.84}, "work_function_with_the_species_in_r²SCAN_eV": 6.74}, "lines": [{"line": "Mo 3d5/2", "atom": "Mo1", "which_is": "Mo in F5Mo, bonded to 5 F, and to Pt of the surface", "atoms_like_it_with_itself": 1, "bond_lengths_ang": {"F": [1.84, 1.86, 1.86, 1.87, 1.88], "surface Pt": [2.46]}, "height_over_the_clean_face's_outermost_heavy_atom_ang": 2.7, "binding_energy_eV": {"r²SCAN": 231.28, "RPBE": 231.02, "PBEsol": 230.99}, "shifts": [{"from": "free MoF6's Mo bonded to 6 F", "eV": {"r²SCAN": -6.6, "RPBE": -6.37, "PBEsol": -6.08}, "initial-state_part_in_r²SCAN_eV": -2.16, "final-state_part_in_r²SCAN_eV": -4.44}], "in_r²SCAN": {"bader_charge_without_and_with_the_hole_e": [2.8, 2.35], "species'_gain_of_bader_electrons_with_the_hole": 1.21, "correction_for_the_hole's_images_already_included_eV": 0.0}}, {"line": "F 1s", "atom": "F2", "which_is": "F, bonded to Pt of the surface", "atoms_like_it_with_itself": 1, "bond_lengths_ang": {"surface Pt": [1.95]}, "height_over_the_clean_face's_outermost_heavy_atom_ang": 2.0, "binding_energy_eV": {"r²SCAN": 681.3, "RPBE": 681.39, "PBEsol": 681.47}, "shifts": [{"from": "free MoF6's F bonded to Mo", "eV": {"r²SCAN": -6.05, "RPBE": -5.96, "PBEsol": -5.79}, "initial-state_part_in_r²SCAN_eV": -2.83, "final-state_part_in_r²SCAN_eV": -3.22}], "in_r²SCAN": {"bader_charge_without_and_with_the_hole_e": [-0.55, 0.01], "species'_gain_of_bader_electrons_with_the_hole": 0.54, "correction_for_the_hole's_images_already_included_eV": -0.01}}, {"line": "F 1s", "atom": "F3", "which_is": "F in F5Mo, bonded to Mo", "atoms_like_it_with_itself": 5, "bond_lengths_ang": {"Mo": [1.84]}, "height_over_the_clean_face's_outermost_heavy_atom_ang": 4.4, "doubt": "The hole draws much of an electron from the slab, although it lies over 4 Å above the surface. That state may be weak in a spectrum, whose main line would then lie higher.", "binding_energy_eV": {"r²SCAN": 683.2, "RPBE": 683.24, "PBEsol": 683.32}, "shifts": [{"from": "free MoF6's F bonded to Mo", "eV": {"r²SCAN": -4.16, "RPBE": -4.11, "PBEsol": -3.94}, "initial-state_part_in_r²SCAN_eV": -1.39, "final-state_part_in_r²SCAN_eV": -2.77}], "in_r²SCAN": {"bader_charge_without_and_with_the_hole_e": [-0.52, 0.04], "species'_gain_of_bader_electrons_with_the_hole": 0.86, "range_of_the_like_atoms'_initial-state_shifts_from_this_one_eV": [-0.12, 0.07], "correction_for_the_hole's_images_already_included_eV": -0.1}}, {"line": "Pt 4f7/2", "atom": "Pt4", "which_is": "surface Pt bonded to 9 Pt, and to F of the species", "atoms_like_it_with_itself": 1, "bond_lengths_ang": {"Pt": "2.78 to 2.83", "species F": [1.95]}, "height_over_the_clean_face's_outermost_heavy_atom_ang": 0.0, "binding_energy_eV": {"r²SCAN": 71.51, "RPBE": 71.44, "PBEsol": 71.43}, "shifts": [{"from": "the substrate's own line", "eV": {"r²SCAN": 0.45, "RPBE": 0.37, "PBEsol": 0.37}, "initial-state_part_in_r²SCAN_eV": 0.36, "final-state_part_in_r²SCAN_eV": 0.09}], "in_r²SCAN": {"bader_charge_without_and_with_the_hole_e": [0.3, 0.28], "correction_for_the_hole's_images_already_included_eV": 0.0}}, {"line": "Pt 4f7/2", "atom": "Pt5", "which_is": "surface Pt bonded to 9 Pt, and to Mo of the species", "atoms_like_it_with_itself": 1, "bond_lengths_ang": {"Pt": "2.78 to 2.92", "species Mo": [2.46]}, "height_over_the_clean_face's_outermost_heavy_atom_ang": 0.2, "binding_energy_eV": {"r²SCAN": 71.7, "RPBE": 71.6, "PBEsol": 71.57}, "shifts": [{"from": "the substrate's own line", "eV": {"r²SCAN": 0.64, "RPBE": 0.54, "PBEsol": 0.51}, "initial-state_part_in_r²SCAN_eV": 0.16, "final-state_part_in_r²SCAN_eV": 0.48}], "in_r²SCAN": {"bader_charge_without_and_with_the_hole_e": [-0.22, -0.16], "correction_for_the_hole's_images_already_included_eV": 0.0}}], "agreement_of_the_functionals": {"shifts_whose_sign_they_agree_on": 5, "shifts_whose_sign_they_disagree_on": 0, "their_mean_span": "0.24 eV, or 7% of the shifts' mean size"}, "clean_face's_top_atoms'_binding_energies_in_r²SCAN_eV": ["Pt bonded to 9 Pt, 0.0 Å deep: 70.72", "Pt bonded to 12 Pt, 2.3 Å deep: 71.01"], "structure": {"about": "In Å, with z along the outward normal. The atoms with lines are numbered, and the rest of the species and the slab's nearest atoms follow.", "cell_ang": [[11.102, 0.0, 0.0], [-5.551, 9.615, 0.0], [0.0, 0.0, 22.0]], "atoms": ["Mo1 0.00 0.00 0.00", "F2 -1.71 2.81 -0.67", "F3 -0.21 0.51 1.76", "Pt4 -1.61 2.61 -2.61", "Pt5 -0.19 0.17 -2.45", "F 0.78 1.71 -0.13", "F -1.87 0.10 0.00", "F 1.77 -0.58 0.12", "F -0.28 -1.82 0.18", "Pt 1.21 2.61 -2.66", "Pt -1.59 1.01 -4.87", "Pt -3.00 5.02 -2.68", "Pt 1.19 -2.23 -2.67", "Pt -4.40 2.60 -2.67", "Pt -0.23 3.39 -4.91", "Pt -1.60 -2.23 -2.66", "Pt -2.99 0.18 -2.66", "Pt -0.19 5.03 -2.67", "Pt 2.60 0.19 -2.67", "Pt -2.99 3.39 -4.93", "Pt -0.22 -1.38 -4.90", "Pt 1.15 0.98 -4.90"]}, "run_times": ["the ground state of a slab in VASP, in PBEsol and then RPBE and then r²SCAN (71 atoms): 2,952 s on 16 vCPUs (AMD EPYC).", "a core hole of a slab in VASP, in PBEsol and then RPBE and then r²SCAN, 5 runs (71 atoms): 1,954 to 4,939 s each on 16 vCPUs (AMD EPYC, Intel Xeon)."]}